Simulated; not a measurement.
{"formula": "Cu2HgSiTe3Se", "space_group": "Cm", "property": "point defect", "of": {"defect": "Eu on Hg's site"}, "method": {"name": "r²SCAN+rVV10 supercell at one k-point, searched from several starting structures in PBEsol, corrected for its size, and set against HSE06's band edges", "program": "VASP 6.6.1, with our DFT code for the band edges and the permittivity, and pydefect 0.10.1 for the correction", "known_error": "Levels of a 4f shell weren't checked against measurement, but in r²SCAN Eu's lay 1.1 and 2.9 eV nearer the valence band, in two crystals, than an empirical model of spectra puts them; formation energies were 0.5 eV off for Schottky and Frenkel pairs, nearly all in halides, and a like calculation of neutral oxygen vacancies was 0.8 eV off."}, "notes": ["Where Eu has a partly filled d or f shell, its levels are less sure, since r²SCAN misplaces such a shell. Spin–orbit coupling is left out, though it is strong in the f shell of Eu.", "The remaining notes are on the crystal's structure and ground state.", "r²SCAN+rVV10 puts Cu's and Ag's filled d levels too high, so such a compound's gap is typically 0.6 to 1.1 eV too narrow, and can close.", "With spin–orbit coupling a gap in r²SCAN+rVV10 is usually too narrow, so it needn't be nearer the real one than the gap without."], "caution": "Some of these results are doubtful; see the notes after them.", "structure": {"cell": {"a": 8.51, "b": 8.543, "c": 7.121, "beta": 126.05}, "sites": [["Cu", "4b", 0, 0.2365, 0], ["Hg", "2a", 0.5011, 0, 0.4891], ["Si", "2a", 0.0069, 0, 0.4757], ["Te", "2a", 0.6368, 0, 0.2091], ["Te", "4b", 0.1328, 0.2275, 0.7585], ["Se", "2a", 0.0989, 0, 0.2275]], "relaxed_in": "r²SCAN+rVV10", "starting_structure": "a calculated one from the Open Quantum Materials Database"}, "values": {"host_band_gap_eV": 0.7, "stable_charges": [0], "transition_levels": [], "formation_energy_with_fermi_level_at_valence_band_top_eV": {"+1": 1.63, "0": 1.49}, "formation_energy_with_fermi_level_in_mid_gap_eV": 1.49, "growth_for_these_energies": {"favours_the_defect": "most", "chemical_potentials_from_elements_at_0_K_eV": {"Eu": -4.39, "Hg": -0.19}, "in_equilibrium_with": ["the phases into which the crystal would decompose, in its place", "solid Cu₄Si from our own calculations", "solid Cu₇Te₄ from OQMD", "solid HgTe from the Materials Project", "solid SiSe₂ (structure by analogy)", "solid Cu₃SiTe₄ from Alexandria", "solid Eu₃Si₂Se₇ from our own calculations"]}, "unpaired_electrons": {"0": 7}}, "ground_state": {"method": "r²SCAN+rVV10", "program": "our DFT code", "energy_above_hull_meV_per_atom": 23, "magnetic_order": "none"}, "notes_on_the_results": {"notes": ["Charges from +1 to −1 were calculated, in a supercell of 48 atoms whose images lie 11.1 Å apart. There, at one mean-value k-point, away from Γ, VASP relaxed ten defect structures with PBEsol, and then, with r²SCAN+rVV10, the best at each charge that the defect held. A relaxation stops, often at its first step in the second functional, once it is predicted to gain under 4 meV more in the first or 8 meV in the second, and that gain is counted. One that runs out of steps may have up to 50 meV left. The size correction (after Kumagai and Oba) uses a static permittivity of 12.6 to 16.6 by axis, from our DFT code's perturbation theory with r²SCAN. That functional gives this crystal a direct gap of only 0.27 eV, so the permittivity is a rough one, from a coarse k-mesh that avoids the points of high symmetry.", "Aligned by the mean electrostatic potential, HSE06's valence-band top lies 0.43 eV below r²SCAN+rVV10's, and its conduction-band bottom 0.14 eV above r²SCAN+rVV10's, whose gap is 0.14 eV with the supercell's settings. Spin–orbit coupling is left out, and may narrow that gap by up to a few tenths of an eV. Unless it is said below, a deep level stays put while those edges move, so its depth changes by that edge's shift.", "The defect is neutral at every Fermi level, with no level in the gap. No positive state was found to be stable in the gap (though the crossing (+1/0) lies only 0.14 eV inside the valence band).", "At a charge of 0, with seven unpaired electrons and 98% of the atoms' spin on one Eu, it has 1 Se at 2.83 Å, 4 Te at 3.03 to 3.62 Å and 1 Cu at 3.42 Å, where Hg had 1 Se at 2.77 Å and 3 Te at 2.80 to 2.83 Å, and lies 1.1 Å off the site.", "These energies put the crystal 23 meV per atom above its competing phases of other formulas, which is within the functional's error, so it is taken as level with them, which narrows the chemical potentials' range or fixes them.", "At a charge of +1, where it isn't stable, the last carriers may be the band's own, which only so small a cell holds near the defect. Each charge's spin was set by Hund's rule. Only the nearest neighbours are listed, so longer bonds may be left out."]}, "run_times": {"this_property": ["Our DFT code, r²SCAN single point, 2 runs (8 atoms): 12 s (48 k-points) and 28 s (200 k-points) on 4 vCPUs (AMD EPYC).", "Our DFT code, r²SCAN single point with band energies (8 atoms, 5×5×5 k-mesh, bands at 172 k-points): 15 s on 16 vCPUs (AMD EPYC).", "Our DFT code, r²SCAN single point with band energies, 3 runs (8 atoms): from 11 s (100 k-points, bands at 4 k-points) to 20 s (5×5×5 k-mesh, bands at 5 k-points) on 4 vCPUs, summing to 51 s.", "Our DFT code, HSE06 single point with band energies, 2 runs (8 atoms, 75 k-points): 2.1 min (bands at 2 k-points) and 2.1 min (bands at 5 k-points) on 16 vCPUs (AMD EPYC).", "Our DFT code, HSE06 single point (8 atoms, 75 k-points): 81 s on 16 vCPUs (AMD EPYC).", "Our DFT code, r²SCAN DFPT permittivity and Born charges with their ground state (8 atoms, 45 k-points): 13 min on 4 vCPUs (Intel Xeon 6975P-C).", "Our DFT code, r²SCAN DFPT Γ-point phonons with their ground state (8 atoms, 45 k-points): 39 min on 4 vCPUs (AMD EPYC 9R45).", "pydefect, finite-size charge corrections, 10 runs: 2 to 3 s each on 4 vCPUs (AMD EPYC), summing to 27 s.", "Its runs, timed or not, include those on the perfect crystal, and any on an element, but not those behind its hull of competing phases."]}}